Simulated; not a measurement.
{"formula": "ZrO2", "space_group": "Pca2_1", "property": "point defect", "of": {"defect": "B on O's site", "site": ["O", "4a", 0.2294, 0.9637, 0.7512]}, "method": {"name": "HSE06 supercell at one k-point, with the atoms relaxed from where r²SCAN left them after a search in PBEsol, and corrected for its size, with r²SCAN's changes of energy in a larger supercell of 192 atoms", "program": "VASP 6.6.1, with our DFT code for the band gap and the permittivities, and pydefect 0.10.1 for the correction", "known_error": "This sort of defect wasn't checked systematically, but donors' levels deeper than 0.1 eV were 0.3 eV from measured ones on average, and anion vacancies' 0.5 eV; those tests had no larger supercell and no relaxation in the hybrid. This method failed a later check on impurities of many sorts, though it would have passed without the cases in Ge. It missed 11 of 52 measured levels, and we allowed at most a fifth. With each missed one put at a band edge, it was off by 17% of the gap on average, and a guess of mid-gap by 24%. That leaves out 54 more, which it hadn't settled or hadn't been run for. Of the 33 in hosts other than Ge it missed 2, and was off by 9%, against that guess's 24%."}, "notes": ["The remaining notes are on the crystal's structure and ground state.", "The gap in r²SCAN is typically 20 to 30% too narrow, by our tests."], "caution": "Some of these results are doubtful; see the notes after them.", "values": {"host_band_gap_eV": 5.51, "stable_charges": null, "transition_levels": [{"charges": "+3/+1", "above_valence_band_eV": 3.94, "below_conduction_band_eV": 1.57}, {"charges": "+1/-3", "above_valence_band_eV": null, "below_conduction_band_eV": null}]}, "structure": {"cell": {"a": 5.287, "b": 5.073, "c": 5.098}, "sites": [["Zr", "4a", 0.0306, 0.2336, 0], ["O", "4a", 0.1342, 0.4323, 0.3582], ["O", "4a", 0.2294, 0.9637, 0.7512]], "relaxed_in": "r²SCAN", "starting_structure": "a calculated one from the Materials Project"}, "ground_state": {"method": "r²SCAN", "program": "our DFT code", "energy_above_hull_meV_per_atom": 17, "magnetic_order": "none"}, "notes_on_the_results": {"notes": ["Charges from +3 to −3 were calculated, in a supercell of 96 atoms whose images lie 10.6 Å apart. There, at one mean-value k-point, away from Γ, VASP relaxed 105 defect structures with PBEsol, and then, with r²SCAN, the best at each charge that the defect held. A relaxation stops, often at its first step in the second functional, once it is predicted to gain under 4 meV more in the first or 8 meV in the second, and that gain is counted. One that runs out of steps may have up to 50 meV left. The size correction (after Kumagai and Oba) uses a static permittivity of 22 to 28 by axis. Each of two sites of O had its own search through the charges. The numbers here are for the site O2, on which the defect costs least in PBEsol at a charge of −3.", "VASP then relaxed the perfect cell and seven of the defect's structures in HSE06, on the same lattice. The perfect cell's atoms moved by up to 0.02 Å, which gained 0.04 eV, and the defect's structures were given the same moves beforehand. The valence-band top is the perfect cell's highest level, moved by r²SCAN's step from its k-point to the true top. The gap of 5.51 eV is HSE06's by our DFT code on r²SCAN's structure, plus the 0.01 eV by which relaxing widened it at the cell's k-point.", "With r²SCAN, VASP also relaxed the states that are stable or nearly so in a larger supercell, of 192 atoms whose images lie 14.4 Å apart, and corrected them likewise. That changed their energies by +0.10 eV at +3, +0.07 eV at +2, +0.03 eV at +1, −0.01 eV at −1, −0.02 eV at −2 and 0.00 eV at −3. HSE06 wasn't run in that cell, and its energies at those charges are given the same changes.", "As the Fermi level rises through the gap, the defect's charge seems to go from +3 to +1, then −3. (+3/+1) lies 3.94 eV above the valence-band top and 1.57 eV below the conduction-band bottom. It takes more than one electron at once (negative U), and there the charge +2 lies 0.21 eV higher. (+1/−3) isn't settled: at a charge of 0, the search for a trapped electron found only one that has at most a quarter of its orbital on any one atom, and whose depth this method can't give. Such a carrier can still be a small polaron that one atom shares with its neighbours. By r²SCAN or r²SCAN+rVV10, with the self-interaction taken out, most that we examined had over two thirds of their orbital on seven atoms. Whatever that state's energy, the charges +1 and −1 cross 4.32 eV above the valence-band top and 1.18 eV below the conduction-band bottom, so the donor level is at least that deep. The charge of −3 may not be stable at all, since the state at a charge of 0 may lie lower.", "Counting from the valence-band top, the study from r²SCAN's energies, in HSE06's gap of 5.50 eV on r²SCAN's structure, has (+3/+1) at 3.79 eV; (+1/−3) unsettled at 4.19 eV.", "At a charge of −3, it has 4 Zr at 2.12 to 2.15 Å and 3 O at 2.67 to 2.72 Å, where O had 4 Zr at 2.13 to 2.29 Å and 3 O at 2.55 Å. At a charge of +1, it has 2 O at 1.50 to 1.55 Å and 1 Zr at 2.29 Å, where O had 4 Zr at 2.13 to 2.29 Å and 3 O at 2.55 Å (of which 3 Zr are now 2.35 to 3.33 Å away and 2 O are now 3.11 to 3.35 Å away), and lies 1.1 Å off the site. At a charge of +3, it has 3 O at 1.47 to 1.53 Å and 1 Zr at 2.48 Å, where O had 4 Zr at 2.13 to 2.29 Å and 3 O at 2.55 Å (of which 3 Zr are now 2.41 to 3.79 Å away and 2 O are now 3.50 to 3.62 Å away), and lies 1.5 Å off the site, and one O atom has moved 0.8 Å towards the defect's site.", "At a charge of −1 it can rearrange, but the best such structure that was found misses being stable by 0.10 eV where it comes nearest: it has 2 O at 1.53 to 2.60 Å and 4 Zr at 2.16 to 2.44 Å, where O had 4 Zr at 2.13 to 2.29 Å and 3 O at 2.55 Å (of which 1 O is now 2.83 Å away), and lies 0.6 Å off the site.", "The defect's own relaxation in HSE06 gained 0.03 eV at +3, 0.02 eV at +2, 0.02 eV at +1, 0.02 eV at −1, 0.01 eV at −2 and 0.01 eV at −3.", "The following capture's numbers are only for information, and aren't settled, since one of its two states isn't counted as stable. At a charge of +1 the defect can capture a hole from the valence-band top, which frees 3.73 eV. The atoms then move, by 1.9 amu^½ Å in mass-weighted distance, and give 0.90 eV to phonons, so the emission peaks at 2.83 eV. Of that relaxation, 0.31 eV is the correction for the cell's size, mostly for the ions' polarisation beyond it. The motion and its forces are only those within the cell. By the forces that set off that motion, the phonons' mean energy is 74 meV, and so the Huang–Rhys factor is 12. That makes the band 0.61 eV wide at half its height in the cold, and 0.64 eV at 300 K. The two states' parabolas cross 2.2 eV up, which is the classical barrier to capture without light. Any error in HSE06's gap passes into these energies. This capture is at the level (+2/+1), 3.73 eV above the valence-band top and 1.77 eV below the conduction-band bottom. That isn't among the levels above, since the state at a charge of +2 misses being stable by 0.21 eV where it comes nearest. In that state, with one unpaired electron and 78% of the atoms' spin on one B and two Zr, it has 2 O at 1.44 to 1.47 Å and 1 Zr at 2.42 Å, where O had 4 Zr at 2.13 to 2.29 Å and 3 O at 2.55 Å (of which 3 Zr are now 2.40 to 3.54 Å away and 2 O are now 3.22 to 3.43 Å away), and lies 1.2 Å off the site.", "The levels on the other site are only for information, and are from r²SCAN's energies in the first supercell, counted from HSE06's valence-band top. On O1 it costs 0.08 eV more in mid-gap, and has (+3/+2) at 3.79 eV; (+2/+1) at 3.81 eV; (+1/0) at 3.90 eV; (0/−1) at 3.97 eV; (−1/−3) at 4.44 eV.", "These further numbers aren't settled. A state at a charge of 0 isn't counted, since a carrier is held only weakly or loosely, and a distortion that wasn't calculated might trap it. If it is counted, then by HSE06's own states, at +3, +2, +1, 0, −1, −2 and −3, (+1/−3) lies 1.23 eV below the conduction-band bottom, the metastable (+1/0) lies 0.71 eV below the conduction-band bottom and the uncounted state at a charge of 0 misses being stable by 0.53 eV.", "No charge more positive than +3 was calculated, though it may reach one, so a level may be missing. Only the nearest neighbours are listed, so longer bonds may be left out. An element's sites are numbered in the order in which the structure lists them.", "HSE06 often makes so wide a gap too narrow, by a few tenths of an eV or, in the widest, by over 2 eV, so levels may lie further from one edge or both than is given, and one just inside the true gap may be missed.", "This defect has no settled list of stable charges in HSE06 or DD-RSH-CAM, so the functionals aren't compared on those, or on whether it has donor or acceptor levels. The one level that can be compared is (+3/+1): r²SCAN, HSE06 and DD-RSH-CAM put it 69%, 72% and 72% of the way up their gaps, and differ by 3% of the gap. Levels that aren't settled in HSE06 or DD-RSH-CAM are left out of this comparison, and the functionals may differ more on those. These results aren't independent: each hybrid starts from r²SCAN's structures and spins and tries no other charge, and r²SCAN takes HSE06's band edges.", "The remaining notes are on the crystal's structure and ground state.", "The crystal lies 17 meV per atom above another structure of this formula, a measured one (COD 2300296) in space group P2_1/c."]}, "run_times": {"this_property": ["Our DFT code, r²SCAN single point (12 atoms, 72 k-points): 4 s on 4 vCPUs (AMD EPYC).", "Our DFT code, HSE06 single point with band energies (12 atoms, 36 k-points, bands at 8 k-points): 55 s on 16 vCPUs (Intel Xeon).", "Our DFT code, r²SCAN single point with band energies (12 atoms, 128 k-points, bands at 4 k-points): 6 s on 4 vCPUs (AMD EPYC).", "Our DFT code, r²SCAN DFPT Γ-point phonons, permittivity and Born charges with their ground state (12 atoms, 72 k-points, further k-points of its own for the field's response): 13 s on 16 vCPUs (AMD EPYC).", "pydefect, finite-size charge corrections, 132 runs: 2 to 5 s each on 4 vCPUs, summing to 6.6 min.", "Its runs, timed or not, include those on the perfect crystal, and the semilocal search for the defect's structures."]}}